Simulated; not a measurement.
{"material": "amorphous Al₄₉Si₁₉La₁₈Hf₁₄ oxynitride with 23% N", "family": "amorphous high-κ oxides", "design": {"base": "Al", "second": "Hf", "second_percent": 14, "third": "La", "third_percent": 18, "fourth": "Si", "fourth_percent": 19, "nitrogen": 23}, "nominal_atomic_percent": {"Al": 19.65, "Hf": 5.62, "La": 7.22, "N": 13.78, "O": 46.12, "Si": 7.62}, "method": "The learned potential PET-MAD-S 1.6 cooled 6 melts of about 100 atoms (starting temperature 3600 to 4000 K) at 79 to 89 K/ps, with its pressure corrected to DFT's, to 45% of their starting temperature, and then to 300 K in a few ps. r²SCAN+rVV10 then relaxed each glass's atoms and volume at 0 K. Springs kept the hot anions from pairing. So fast a quench leaves more disorder than a real glass has, and the composition may really crystallise or unmix. VASP then calculated the cells in r²SCAN+rVV10 at one k-point, without spin. A cell counts as relaxed if no force is over 0.15 eV/Å. A learned potential proposes how the ions follow a strain or a field, and directions in which it slides are pinned. That can leave one cell's modulus a fifth too high. The moduli are Voigt's averages, an upper bound. Neighbours are counted within 1.32 times the cation's usual distance to its three nearest anions, and their means are over the cations. The mean bond length averages each kind of bond's median. The formation energy is from the elements' crystals and molecules, whose runs had their own cutoff and k-meshes, with no correction. ε∞ and the Born charges are plain r²SCAN's. The spectrum is VASP's r²SCAN+U, with a U of 3 eV on La's 4f shell, in Dudarev's form. It is of independent electrons on a 2×2×2 mesh, with the empty bands raised by HSE06's shift from r²SCAN+U's levels. Tauc's line is fitted where α is 30,000 to 200,000 per cm, and no gap is given where it ends well below the cells' lowest transitions. The index is at 633 nm, from ε∞ in a finite field, with that spectrum's dispersion.", "check_against_measurements": {"summary": "Against measurements on dense films and bulk glasses of oxides and oxynitrides, this method's mean error, and its root-mean-square error in a change, were: density 1% low and 5% (45 cases); Young's modulus 18% low and 21% (29 cases); index 1% high and 3% (34 cases); dielectric constant κ 3% low and 37% (76 cases); Tauc gap 13% low and 23% (31 cases, and 1 with no value). Over amorphous materials of all sorts, they were 1% high and 2% for 50 bond lengths, and 1% high and 13% for 53 coordination numbers. No formation energy or thermal conductivity was compared. Those cases had no U on La, so the Tauc gap and the index with it haven't been compared with measurements.", "properties": {"density": {"bar": "met", "least_change_taken_as_resolved": "12%"}, "Young's modulus": {"bar": "missed, with an error in a change of 21% (23% among films), against a bar of 11% and 64% for predicting no change", "least_change_taken_as_resolved": "26%"}, "refractive index": {"bar": "missed, with an error in a change of 4.1% among films, against a bar of 3.5% and 19% for predicting no change", "least_change_taken_as_resolved": "7%"}, "dielectric constant κ": {"bar": "missed, with an error in a change of 37% (45% among films), against a bar of 15% and 90% for predicting no change", "least_change_taken_as_resolved": "57%"}, "Tauc gap": {"bar": "missed, with an error in a change of 23%, against a bar of 9% and 39% for predicting no change", "least_change_taken_as_resolved": "26%"}, "mean bond length": {"bar": "missed, with an error in a change of 2.7% among films, against a bar of 2% and 22% for predicting no change", "least_change_taken_as_resolved": "4%"}, "mean coordination number": {"bar": "missed, with an error in a change of 13% (15% among films), against a bar of 10% and 69% for predicting no change", "least_change_taken_as_resolved": "17%"}}}, "density_g_per_cm3": {"mean": 4.84, "standard_error": 0.078, "cells": 6}, "youngs_modulus_gpa": {"mean": 122.066, "standard_error": 6.208, "cells": 5}, "refractive_index": {"mean": 1.923, "standard_error": 0.012, "cells": 4}, "static_dielectric_constant": {"mean": 14.508, "standard_error": 0.245, "cells": 4}, "tauc_gap_ev": {"mean": 4.73, "standard_error": 0.063, "cells": 4}, "mean_coordination": {"mean": 5.054, "standard_error": 0.067, "cells": 6}, "mean_bond_length_angstrom": {"mean": 2.042, "standard_error": 0.006, "cells": 6}, "formation_energy_ev_per_atom": {"mean": -2.873, "standard_error": 0.005, "cells": 6}, "reuss_lower_bound_on_youngs_modulus_gpa": 95.445, "neighbours": {"Al": {"N": {"number": 1.034, "median_distance_angstrom": 1.867}, "O": {"number": 3.364, "median_distance_angstrom": 1.801}}, "Hf": {"N": {"number": 1.706, "median_distance_angstrom": 2.143}, "O": {"number": 4.088, "median_distance_angstrom": 2.119}}, "La": {"N": {"number": 1.395, "median_distance_angstrom": 2.636}, "O": {"number": 5.977, "median_distance_angstrom": 2.558}}, "N": {"Al": {"number": 1.47, "median_distance_angstrom": 1.867}, "Hf": {"number": 0.699, "median_distance_angstrom": 2.143}, "La": {"number": 0.723, "median_distance_angstrom": 2.636}, "Si": {"number": 0.88, "median_distance_angstrom": 1.709}}, "O": {"Al": {"number": 1.433, "median_distance_angstrom": 1.801}, "Hf": {"number": 0.502, "median_distance_angstrom": 2.119}, "La": {"number": 0.928, "median_distance_angstrom": 2.558}, "Si": {"number": 0.404, "median_distance_angstrom": 1.65}}, "Si": {"N": {"number": 1.587, "median_distance_angstrom": 1.709}, "O": {"number": 2.435, "median_distance_angstrom": 1.65}}}, "spectrum": {"note": "Near and below the gap it includes the defect states that so fast a quench leaves.", "photon_energy_ev": [3.7, 4.2, 4.7, 5.2, 5.7, 6.2, 6.7, 7.2, 7.7], "epsilon_2": [0.0, 0.003, 0.046, 0.193, 0.735, 1.275, 1.901, 2.453, 2.977]}, "notes_on_the_results": {"remarks": ["Cell 6 gave no elastic constants. They came out unstable, which this method's noise can cause.", "HSE06's highest filled and lowest empty levels at Γ, which may be a defect's, lie 4.65, 4.36, 4.73, 4.12 eV apart in the cells. It puts the six levels on each side of the gap 0.96 eV further apart, on average, than r²SCAN+U does.", "Tauc's line is fitted to the cells' mean r²SCAN+U spectrum of independent electrons, raised by that much, where α is 30,000 to 200,000 cm⁻¹. α first reaches 10,000 cm⁻¹ at 5.00 eV and 100,000 cm⁻¹ at 5.75 eV.", "The cells' own indices are 1.937, 1.899, 1.949, 1.907, and those cells' mean density is 4.898 g/cm³."]}, "run_times": ["melt and quench on the learned potential PET-MAD-S 1.6 (with VASP's single points, to correct its pressure), 6 runs (97 to 102 atoms): 3,932 to 7,378 s each on 4 vCPUs (AMD EPYC, Intel Xeon).", "r²SCAN+rVV10 relaxation in VASP, 6 runs (97 to 102 atoms): 368 to 960 s each on 16 vCPUs (AMD EPYC).", "r²SCAN response to a field in VASP, 4 runs (97 to 102 atoms): 1,752 to 2,486 s each on 16 vCPUs (AMD EPYC).", "r²SCAN+rVV10 force constants in VASP, 4 runs (97 to 102 atoms): 384 to 1,137 s each on 16 vCPUs (AMD EPYC).", "r²SCAN+rVV10 elastic constants in VASP, 5 runs (97 to 102 atoms): 1,009 to 2,526 s each on 16 vCPUs (AMD EPYC).", "HSE06 levels in VASP, 4 runs (97 to 102 atoms): 143 to 265 s each on 16 vCPUs (AMD EPYC, Intel Xeon).", "r²SCAN+rVV10 elastic constants in VASP, with no result: 1,313 s on 16 vCPUs (AMD EPYC).", "r²SCAN+U levels in VASP, 4 runs (97 to 102 atoms): 159 to 259 s each on 4 vCPUs (AMD EPYC, Intel Xeon).", "r²SCAN+U optical spectrum in VASP, 4 runs (97 to 102 atoms): 366 to 961 s each on 16 vCPUs (AMD EPYC)."]}